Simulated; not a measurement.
{"formula": "NaLa6OsI12", "space_group": "R-3", "property": "surface energy and band edges", "of": {"face": "(1 0 -1 1)", "terminations": ["Na, with I at 0.28 Å beneath it as cut", "I, with I at 0.69 Å and LaI at 1.33 Å beneath it as cut"]}, "method": {"name": "r²SCAN+rVV10 on a slab", "program": "dft"}, "notes": ["The cut breaks 3.1 Na–I (3.19 Å) and 2.1 La–I (3.39 Å) bonds per nm², for the two new faces together.", "The slab's two sides differ, so its energy and stress are their means, and any pair of numbers is in the order of the terminations.", "The slab is bare and stoichiometric. A learned potential (PET-OMat) chose its cut.", "The values leave out spin–orbit coupling.", "The remaining notes are on the crystal's structure and ground state.", "With spin–orbit coupling a gap in r²SCAN+rVV10 is usually too narrow, so it needn't be nearer the real one than the gap without.", "r²SCAN+rVV10 can choose the wrong magnetic order, or give one to a crystal that really has none."], "caution": "Some of these results are doubtful; see the notes after them.", "values": {"mean_surface_energy_J_per_m2": null, "ionisation_energy_eV": null, "electron_affinity_eV": null}, "structure": {"cell": {"a": 16.133, "c": 11}, "sites": [["Na", "3a", 0, 0, 0], ["La", "18f", 0.0455, 0.1621, 0.3481], ["Os", "3b", 0, 0, 0.5], ["I", "18f", 0.0196, 0.5883, 0.1653], ["I", "18f", 0.0515, 0.1829, 0.8368]], "relaxed_in": "r²SCAN+rVV10", "starting_structure": "a measured one from the Crystallography Open Database", "slab": {"atoms": 120, "thickness_A": 25.9, "surface_cell": {"a": 11.86, "b": 16.13, "gamma": 90.0}}}, "ground_state": {"method": "r²SCAN+rVV10", "program": "dft", "energy_above_hull_meV_per_atom": 0, "magnetic_order": "antiferromagnetic"}, "notes_on_the_results": {"notes": ["As cut, the slab has an electric field inside, from a polar cut or from charge that passes between its sides, and it wasn't relaxed. Another termination of this face needn't have one. Such a field tilts a slab's levels, and makes its energy depend on its thickness. So its figures are unreliable, and none is given as a value.", "The remaining notes are on the crystal's structure and ground state.", "The ground state's band edges weren't searched for again with spin–orbit coupling, so its gap with that may be too wide.", "Where a spin is spread over several atoms, as here, the gap in r²SCAN+rVV10 was typically about half of HSE06's in our tests."], "on_the_method": {"known_error": "None applies, since it gives no value."}}, "run_times": {"this_property": ["The learned potential PET-OMat, first guess at the structure, which DFT may not use (40 atoms): 10 s on 4 vCPUs (Intel Xeon).", "The learned potential PET-OMat, screening and relaxations of candidate slabs, 5 runs: from 10 s (at most 96 atoms) to 5.8 min (at most 135 atoms, 7 faces) on 16 vCPUs, summing to 15 min.", "r²SCAN+rVV10 relaxation in a fixed cell, 9 runs (spin-polarised, cell with vacuum): from 3.0 min (120 atoms, 4 k-points, 4 steps) to 15 min (120 atoms, 2 k-points, 8 steps) on 32 vCPUs, summing to 81 min.", "r²SCAN+rVV10 single point, 8 runs (spin-polarised): from 47 s (40 atoms, 24 k-points) to 14 min (80 atoms, 6 k-points, cell with vacuum) on 16 vCPUs, summing to 33 min.", "r²SCAN+rVV10 single point, 5 runs (120 atoms, spin-polarised, cell with vacuum): from 4.5 min (6 k-points) to 20 min (20 k-points) on 32 vCPUs, summing to 49 min.", "r²SCAN+rVV10 single point with band energies, 2 runs (120 atoms, 6 k-points, bands at 14 k-points, spin-polarised, cell with vacuum): 8.5 to 27 min each on 32 vCPUs.", "r²SCAN+rVV10 single point with band energies, 2 runs (40 atoms, bands at 1 k-point, spin-polarised): 20 s (4 k-points) and 27 s (3×3×3 k-mesh) on 16 vCPUs (AMD EPYC).", "HSE06 single point with band energies, 2 runs (40 atoms, 4 k-points, bands at 3 k-points, spin-polarised): 2.7 to 3.7 min each on 32 vCPUs (AMD EPYC).", "PBEsol+U single point, 4 runs (40 atoms, 4 k-points, spin-polarised): 22 to 48 s each on 4 vCPUs (AMD EPYC), summing to 2.3 min.", "PBEsol+U search for the lowest filling of the orbitals (40 atoms, 4 k-points, spin-polarised, light settings): 91 s on 4 vCPUs (AMD EPYC).", "HSE06 single point, out of memory, 2 runs (80 atoms, 2 k-points, spin-polarised, cell with vacuum): 14 to 23 s each on 16 vCPUs (AMD EPYC).", "r²SCAN+rVV10 single point, out of memory (200 atoms, 4 k-points, spin-polarised, cell with vacuum): 18 s on 16 vCPUs (Intel Xeon).", "Together these used 105 vCPU-hours.", "These runs were for 4 cuts of its faces together."]}}